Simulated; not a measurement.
{"series": "decomposition of an adsorbed fragment, as the face changes (reaction: NH₂* → NH* + H*; crystal: 4H-SiC; cover of the other sites: H; other atom's group: nothing)", "what_changes": "the face", "about": "These values are gathered from the members' own records, and the series may have further members that aren't given here. A pair of members is compared in the methods that have both. The methods disagree on it if two put it in opposite orders, each by more than any stated margin, and it's otherwise too close to tell if one is within that margin. Signs are counted likewise. A percentage is null where the mean size is within the margin. Agreement between methods doesn't show that they're right.", "quantities": [{"quantity": "the barrier from the lowest earlier minimum on the surface to the saddle, in eV", "methods_and_checks": ["Plane-wave PAW DFT on slabs in the DFT code, with no zero-point terms. A learned potential proposed the structures, r²SCAN+rVV10 converged them, and any other method is a single point on those. This sort of step missed our check against measurements. Against a barrier that we estimated from the measured lifetime of SiH₃ on Si(001) and an assumed prefactor, with zero-point terms added and the lowest of our mechanisms, r²SCAN+rVV10 was 0.34 eV too low (36% of its size). On the same structures the error was 0.34 eV (37%) in HSE06-D3(BJ), 0.53 eV (56%) in rev-vdW-DF2, 0.40 eV (43%) in RPBE. RPBE has no dispersion term, so can put a state that dispersion binds, as it does a large adsorbed molecule, far too high. The methods' agreement is therefore also counted without it. A value “on a cluster” is a hybrid's on the slab, corrected to the named method on a cluster that is cut from it, and so isn't independent of that hybrid's."], "members": [{"member": "(000-1) with bilayer steps, at two neighbouring atoms of a step's edge (Si–NH₂ and bare Si)", "r²SCAN+rVV10": 1.74, "CCSD(T) on a cluster": 1.89, "HSE06-D3(BJ)": 1.81, "rev-vdW-DF2": 1.62, "RPBE": 1.65, "ωB97M-V on a cluster": 1.84}, {"member": "(000-1), at two neighbouring top atoms (C–NH₂ and bare C)", "r²SCAN+rVV10": 1.18, "CCSD(T) on a cluster": 1.44, "HSE06-D3(BJ)": 1.28, "rev-vdW-DF2": 1.01, "RPBE": 1.05, "ωB97M-V on a cluster": 1.46}, {"member": "(0001) with bilayer steps, at two neighbouring atoms of a step's edge (C–NH₂ and bare C)", "r²SCAN+rVV10": 1.2, "CCSD(T) on a cluster": 1.47, "HSE06-D3(BJ)": 1.3, "rev-vdW-DF2": 1.03, "RPBE": 1.07, "ωB97M-V on a cluster": 1.48}, {"member": "(0001), at two neighbouring top atoms (Si–NH₂ and bare Si)", "r²SCAN+rVV10": 1.76, "CCSD(T) on a cluster": 1.96, "HSE06-D3(BJ)": 1.82, "rev-vdW-DF2": 1.64, "RPBE": 1.66, "ωB97M-V": 1.9}, {"member": "(11-20), at two bonded surface atoms (Si–NH₂ and bare C)", "r²SCAN+rVV10": 2.23, "CCSD(T) on a cluster": 2.34, "HSE06-D3(BJ)": 2.26, "rev-vdW-DF2": 2.08, "RPBE": 2.09, "ωB97M-V": 2.36}], "agreement": {"margin": 0.03, "all methods but CCSD(T) on a cluster and RPBE and ωB97M-V on a cluster": {"on_each_member's_sign": {"agree": 5, "disagree": 0}, "on_each_pair's_order": {"agree": 8, "disagree": 0, "too_close_to_tell": 2}}, "all methods": {"on_each_member's_sign": {"agree": 5, "disagree": 0}, "on_each_pair's_order": {"agree": 8, "disagree": 0, "too_close_to_tell": 2}}, "HSE06-D3(BJ) against r²SCAN+rVV10": {"on_each_member's_sign": {"agree": 5, "disagree": 0}, "on_each_pair's_order": {"agree": 8, "disagree": 0, "too_close_to_tell": 2}, "mean_difference": 0.072, "mean_absolute_difference_as_percent_of_the_mean_size": 4.4, "mean_absolute_difference_in_changes_between_members_as_percent_of_their_mean_size": 6.8}, "rev-vdW-DF2 against r²SCAN+rVV10": {"on_each_member's_sign": {"agree": 5, "disagree": 0}, "on_each_pair's_order": {"agree": 8, "disagree": 0, "too_close_to_tell": 2}, "mean_difference": -0.146, "mean_absolute_difference_as_percent_of_the_mean_size": 9.0, "mean_absolute_difference_in_changes_between_members_as_percent_of_their_mean_size": 5.6}, "ωB97M-V against r²SCAN+rVV10": {"on_each_member's_sign": {"agree": 2, "disagree": 0}, "on_each_pair's_order": {"agree": 1, "disagree": 0}, "mean_difference": 0.135, "mean_absolute_difference_as_percent_of_the_mean_size": 6.8, "mean_absolute_difference_in_changes_between_members_as_percent_of_their_mean_size": 2.1}, "CCSD(T) on a cluster against r²SCAN+rVV10": {"on_each_member's_sign": {"agree": 5, "disagree": 0}, "on_each_pair's_order": {"agree": 8, "disagree": 0, "too_close_to_tell": 2}, "mean_difference": 0.198, "mean_absolute_difference_as_percent_of_the_mean_size": 12.2, "mean_absolute_difference_in_changes_between_members_as_percent_of_their_mean_size": 16.2}, "RPBE against r²SCAN+rVV10": {"on_each_member's_sign": {"agree": 5, "disagree": 0}, "on_each_pair's_order": {"agree": 8, "disagree": 0, "too_close_to_tell": 2}, "mean_difference": -0.118, "mean_absolute_difference_as_percent_of_the_mean_size": 7.3, "mean_absolute_difference_in_changes_between_members_as_percent_of_their_mean_size": 4.9}, "ωB97M-V on a cluster against r²SCAN+rVV10": {"on_each_member's_sign": {"agree": 3, "disagree": 0}, "on_each_pair's_order": {"agree": 2, "disagree": 0, "too_close_to_tell": 1}, "mean_difference": 0.22, "mean_absolute_difference_as_percent_of_the_mean_size": 16.0, "mean_absolute_difference_in_changes_between_members_as_percent_of_their_mean_size": 32.1}}}, {"quantity": "the largest rise on the whole way from the reactants to the products, any desorption included, in eV", "methods_and_checks": ["Plane-wave PAW DFT on slabs in the DFT code, with no zero-point terms. A learned potential proposed the structures, r²SCAN+rVV10 converged them, and any other method is a single point on those. This sort of step missed our check against measurements. Against a barrier that we estimated from the measured lifetime of SiH₃ on Si(001) and an assumed prefactor, with zero-point terms added and the lowest of our mechanisms, r²SCAN+rVV10 was 0.34 eV too low (36% of its size). On the same structures the error was 0.34 eV (37%) in HSE06-D3(BJ), 0.53 eV (56%) in rev-vdW-DF2, 0.40 eV (43%) in RPBE. RPBE has no dispersion term, so can put a state that dispersion binds, as it does a large adsorbed molecule, far too high. The methods' agreement is therefore also counted without it. A value “on a cluster” is a hybrid's on the slab, corrected to the named method on a cluster that is cut from it, and so isn't independent of that hybrid's."], "members": [{"member": "(000-1) with bilayer steps, at two neighbouring atoms of a step's edge (Si–NH₂ and bare Si)", "r²SCAN+rVV10": 1.74, "CCSD(T) on a cluster": 1.89, "HSE06-D3(BJ)": 1.81, "rev-vdW-DF2": 1.62, "RPBE": 1.65, "ωB97M-V on a cluster": 1.84}, {"member": "(000-1), at two neighbouring top atoms (C–NH₂ and bare C)", "r²SCAN+rVV10": 1.18, "CCSD(T) on a cluster": 1.44, "HSE06-D3(BJ)": 1.28, "rev-vdW-DF2": 1.01, "RPBE": 1.05, "ωB97M-V on a cluster": 1.46}, {"member": "(0001) with bilayer steps, at two neighbouring atoms of a step's edge (C–NH₂ and bare C)", "r²SCAN+rVV10": 1.2, "CCSD(T) on a cluster": 1.47, "HSE06-D3(BJ)": 1.3, "rev-vdW-DF2": 1.03, "RPBE": 1.07, "ωB97M-V on a cluster": 1.48}, {"member": "(0001), at two neighbouring top atoms (Si–NH₂ and bare Si)", "r²SCAN+rVV10": 1.76, "CCSD(T) on a cluster": 1.96, "HSE06-D3(BJ)": 1.82, "rev-vdW-DF2": 1.64, "RPBE": 1.66, "ωB97M-V": 1.9}, {"member": "(11-20), at two bonded surface atoms (Si–NH₂ and bare C)", "r²SCAN+rVV10": 2.23, "CCSD(T) on a cluster": 2.34, "HSE06-D3(BJ)": 2.26, "rev-vdW-DF2": 2.08, "RPBE": 2.09, "ωB97M-V": 2.36}], "agreement": {"margin": 0.03, "all methods but CCSD(T) on a cluster and RPBE and ωB97M-V on a cluster": {"on_each_member's_sign": {"agree": 5, "disagree": 0}, "on_each_pair's_order": {"agree": 8, "disagree": 0, "too_close_to_tell": 2}}, "all methods": {"on_each_member's_sign": {"agree": 5, "disagree": 0}, "on_each_pair's_order": {"agree": 8, "disagree": 0, "too_close_to_tell": 2}}, "HSE06-D3(BJ) against r²SCAN+rVV10": {"on_each_member's_sign": {"agree": 5, "disagree": 0}, "on_each_pair's_order": {"agree": 8, "disagree": 0, "too_close_to_tell": 2}, "mean_difference": 0.072, "mean_absolute_difference_as_percent_of_the_mean_size": 4.4, "mean_absolute_difference_in_changes_between_members_as_percent_of_their_mean_size": 6.8}, "rev-vdW-DF2 against r²SCAN+rVV10": {"on_each_member's_sign": {"agree": 5, "disagree": 0}, "on_each_pair's_order": {"agree": 8, "disagree": 0, "too_close_to_tell": 2}, "mean_difference": -0.146, "mean_absolute_difference_as_percent_of_the_mean_size": 9.0, "mean_absolute_difference_in_changes_between_members_as_percent_of_their_mean_size": 5.6}, "ωB97M-V against r²SCAN+rVV10": {"on_each_member's_sign": {"agree": 2, "disagree": 0}, "on_each_pair's_order": {"agree": 1, "disagree": 0}, "mean_difference": 0.135, "mean_absolute_difference_as_percent_of_the_mean_size": 6.8, "mean_absolute_difference_in_changes_between_members_as_percent_of_their_mean_size": 2.1}, "CCSD(T) on a cluster against r²SCAN+rVV10": {"on_each_member's_sign": {"agree": 5, "disagree": 0}, "on_each_pair's_order": {"agree": 8, "disagree": 0, "too_close_to_tell": 2}, "mean_difference": 0.198, "mean_absolute_difference_as_percent_of_the_mean_size": 12.2, "mean_absolute_difference_in_changes_between_members_as_percent_of_their_mean_size": 16.2}, "RPBE against r²SCAN+rVV10": {"on_each_member's_sign": {"agree": 5, "disagree": 0}, "on_each_pair's_order": {"agree": 8, "disagree": 0, "too_close_to_tell": 2}, "mean_difference": -0.118, "mean_absolute_difference_as_percent_of_the_mean_size": 7.3, "mean_absolute_difference_in_changes_between_members_as_percent_of_their_mean_size": 4.9}, "ωB97M-V on a cluster against r²SCAN+rVV10": {"on_each_member's_sign": {"agree": 3, "disagree": 0}, "on_each_pair's_order": {"agree": 2, "disagree": 0, "too_close_to_tell": 1}, "mean_difference": 0.22, "mean_absolute_difference_as_percent_of_the_mean_size": 16.0, "mean_absolute_difference_in_changes_between_members_as_percent_of_their_mean_size": 32.1}}}, {"quantity": "the reaction energy, in eV", "methods_and_checks": ["Plane-wave PAW DFT on slabs in the DFT code, with no zero-point terms. A learned potential proposed the structures, r²SCAN+rVV10 converged them, and any other method is a single point on those. This sort of step missed our check against measurements. Against a barrier that we estimated from the measured lifetime of SiH₃ on Si(001) and an assumed prefactor, with zero-point terms added and the lowest of our mechanisms, r²SCAN+rVV10 was 0.34 eV too low (36% of its size). On the same structures the error was 0.34 eV (37%) in HSE06-D3(BJ), 0.53 eV (56%) in rev-vdW-DF2, 0.40 eV (43%) in RPBE. RPBE has no dispersion term, so can put a state that dispersion binds, as it does a large adsorbed molecule, far too high. The methods' agreement is therefore also counted without it. A value “on a cluster” is a hybrid's on the slab, corrected to the named method on a cluster that is cut from it, and so isn't independent of that hybrid's."], "members": [{"member": "(000-1) with bilayer steps, at two neighbouring atoms of a step's edge (Si–NH₂ and bare Si)", "r²SCAN+rVV10": 0.94, "CCSD(T) on a cluster": 0.92, "HSE06-D3(BJ)": 0.98, "rev-vdW-DF2": 0.99, "RPBE": 0.97, "ωB97M-V on a cluster": 0.86}, {"member": "(000-1), at two neighbouring top atoms (C–NH₂ and bare C)", "r²SCAN+rVV10": -0.37, "CCSD(T) on a cluster": -0.34, "HSE06-D3(BJ)": -0.35, "rev-vdW-DF2": -0.36, "RPBE": -0.38, "ωB97M-V on a cluster": -0.36}, {"member": "(0001) with bilayer steps, at two neighbouring atoms of a step's edge (C–NH₂ and bare C)", "r²SCAN+rVV10": -0.36, "CCSD(T) on a cluster": -0.33, "HSE06-D3(BJ)": -0.33, "rev-vdW-DF2": -0.36, "RPBE": -0.36, "ωB97M-V on a cluster": -0.35}, {"member": "(0001), at two neighbouring top atoms (Si–NH₂ and bare Si)", "r²SCAN+rVV10": 1.04, "CCSD(T) on a cluster": 1.05, "HSE06-D3(BJ)": 1.07, "rev-vdW-DF2": 1.1, "RPBE": 1.06, "ωB97M-V": 0.99}, {"member": "(11-20), at two bonded surface atoms (Si–NH₂ and bare C)", "r²SCAN+rVV10": 0.41, "CCSD(T) on a cluster": 0.38, "HSE06-D3(BJ)": 0.41, "rev-vdW-DF2": 0.41, "RPBE": 0.41, "ωB97M-V": 0.37}], "agreement": {"margin": 0.03, "all methods but CCSD(T) on a cluster and RPBE and ωB97M-V on a cluster": {"on_each_member's_sign": {"agree": 5, "disagree": 0}, "on_each_pair's_order": {"agree": 9, "disagree": 0, "too_close_to_tell": 1}}, "all methods": {"on_each_member's_sign": {"agree": 5, "disagree": 0}, "on_each_pair's_order": {"agree": 9, "disagree": 0, "too_close_to_tell": 1}}, "HSE06-D3(BJ) against r²SCAN+rVV10": {"on_each_member's_sign": {"agree": 5, "disagree": 0}, "on_each_pair's_order": {"agree": 9, "disagree": 0, "too_close_to_tell": 1}, "mean_difference": 0.024, "mean_absolute_difference_as_percent_of_the_mean_size": 3.8, "mean_absolute_difference_in_changes_between_members_as_percent_of_their_mean_size": 2.2}, "rev-vdW-DF2 against r²SCAN+rVV10": {"on_each_member's_sign": {"agree": 5, "disagree": 0}, "on_each_pair's_order": {"agree": 9, "disagree": 0, "too_close_to_tell": 1}, "mean_difference": 0.024, "mean_absolute_difference_as_percent_of_the_mean_size": 3.8, "mean_absolute_difference_in_changes_between_members_as_percent_of_their_mean_size": 4.1}, "ωB97M-V against r²SCAN+rVV10": {"on_each_member's_sign": {"agree": 2, "disagree": 0}, "on_each_pair's_order": {"agree": 1, "disagree": 0}, "mean_difference": -0.045, "mean_absolute_difference_as_percent_of_the_mean_size": 6.2, "mean_absolute_difference_in_changes_between_members_as_percent_of_their_mean_size": 1.6}, "CCSD(T) on a cluster against r²SCAN+rVV10": {"on_each_member's_sign": {"agree": 5, "disagree": 0}, "on_each_pair's_order": {"agree": 9, "disagree": 0, "too_close_to_tell": 1}, "mean_difference": 0.004, "mean_absolute_difference_as_percent_of_the_mean_size": 3.8, "mean_absolute_difference_in_changes_between_members_as_percent_of_their_mean_size": 4.1}, "RPBE against r²SCAN+rVV10": {"on_each_member's_sign": {"agree": 5, "disagree": 0}, "on_each_pair's_order": {"agree": 9, "disagree": 0, "too_close_to_tell": 1}, "mean_difference": 0.008, "mean_absolute_difference_as_percent_of_the_mean_size": 1.9, "mean_absolute_difference_in_changes_between_members_as_percent_of_their_mean_size": 2.4}, "ωB97M-V on a cluster against r²SCAN+rVV10": {"on_each_member's_sign": {"agree": 3, "disagree": 0}, "on_each_pair's_order": {"agree": 2, "disagree": 0, "too_close_to_tell": 1}, "mean_difference": -0.02, "mean_absolute_difference_as_percent_of_the_mean_size": 6.0, "mean_absolute_difference_in_changes_between_members_as_percent_of_their_mean_size": 6.9}}}]}